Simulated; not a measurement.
{"title": "an adsorbed NiF taking F from the terrace, and leaving as NiF₂, on NiAl(110) with 4 F on the cell's terrace", "sort": "a metal adatom's uptake of a ligand, and its desorption", "process": "chemical etching, by neutral molecules or atoms in a vacuum, with no ions, light or solvent", "equation": "*NiF + *F → NiF₂(g)", "notation": "A star marks an atom or group that is bound to the metal, and (g) one molecule in the gas. The adatom is written with every ligand that touches it, whether or not that also touches the terrace.", "surface": "NiAl(110), with one Ni adatom as *NiF, and 4 further F on the terrace in each cell (4.3 per nm²). A learned potential relaxed 240 arrangements, and DFT 3 of the lowest that have just those ligands on the adatom, a further F near it and a whole terrace. The lowest that kept those ligands and the terrace in DFT began the search for paths. But the energies count from a form that r²SCAN+rVV10 puts about 0.14 eV lower. It came from a later check, which compared the minima that DFT had already met with any new ones that a learned potential proposed and DFT relaxed, with the further F at any distance. Another may be lower still.", "series": [{"series": "A metal's adatom takes a ligand from the terrace and desorbs (the element that it takes: F; the atoms of that element that it already has: 1; its other ligands, which are O atoms: 0; the atoms of that element on the cell's terrace: 4)", "what_changes": "the metal and its face", "here": "Ni on NiAl(110)"}, {"series": "A metal's adatom takes a ligand from the terrace and desorbs (the metal and its face: Ni on NiAl(110); the atoms of that element that it already has: 1; its other ligands, which are O atoms: 0; the atoms of that element on the cell's terrace: 4)", "what_changes": "the element that it takes", "here": "F"}, {"series": "A metal's adatom takes a ligand from the terrace and desorbs (the metal and its face: Ni on NiAl(110); the element that it takes: F; the atoms of that element that it already has: 1; its other ligands, which are O atoms: 0)", "what_changes": "the atoms of that element on the cell's terrace", "here": 4}], "method": {"slab": "The slab was cut from the bulk crystal, with 4 atomic layers. The lowest 2 are held at the bulk's places. For this record DFT relaxed all but the 32 held atoms of the slab's 70 (Al₃₂Ni₃₃F₅), in a periodic cell of 11.43 by 9.90 Å at 125° (0.92 nm²) that is 20 Å high.", "dft": "Plane-wave PAW DFT, with a cutoff of 570 eV (around which the plane waves fade out), a 3×3 mesh of k-points centred on Γ, Gaussian smearing of 0.2 eV and a dipole correction. Each gas is one molecule in a box, at the same cutoff. Structures were converged on r²SCAN+rVV10's own forces, to 0.03 eV/Å unless a doubt says otherwise, by our optimiser, in which a learned potential only chooses the next point. Each energy is then a single point with a search for lower electronic states, magnetic ones included. The values in rev-vdW-DF2 and RPBE are such single points on r²SCAN+rVV10's structures, and not those methods' own minima or saddles. RPBE has no dispersion term, so can put a state that dispersion binds, as it does a large adsorbed molecule, far too high.", "search": "Paths were searched with the potential PET-MAD (PET-MAD-S 1.6, learned from r²SCAN without spin), with D3(BJ) added. From 2 choices of reacting atoms it relaxed 381 poses with the bonds half made, tried to climb from 7 of them to saddles, and drove the bonds from 40 other starts, and found 42 paths, repeats included. The choices were of these sorts: with F pulled along the terrace; with F pulled off the terrace. 5 of the lowest paths were then tried in DFT. The record gives the lowest, preferring those without side reactions. Each saddle has a negative curvature in DFT, and was followed down on both sides. A lower path, or another reaction altogether, may exist. Beside those counts, a second search from 46 new starts, with another learned potential, offered DFT one further path. The path leaves out a move of over 1 Å on the terrace. So a learned potential tried 269 hops, turns and uptakes, in search of a whole route, with any minima that the terrace's symmetry or an exchange of like atoms relates taken as one. DFT sized 1 route, by a few steps of relaxation at new minima, and across the proposed modes of new saddles.", "zero_point_terms": "They are harmonic, from the vibrations of 8 atoms at and around the reacting bonds, with all the others held.", "warnings": "The optimiser's points go through the program's interface for dynamics, which can warn of a trajectory's energy whenever the search jumps to an unrelated structure. A real change of electronic state at a given structure shows against its single point, and is then listed as a doubt."}, "known_errors": ["This sort of step hasn't been checked against measurements. In a related check of 14 measured bonds of H, O, Cl and I atoms to metals, r²SCAN+rVV10 overbound by a mean 12% (28% in the four with a halogen), where RPBE erred by 5%.", "In 25 such steps whose site and path were searched again, from other seeds and harder, the barrier moved by a mean 0.09 eV (16%). It fell by 0.1 to 0.2 eV in four, and rose by 0.1 to 0.5 eV in six. ", "Energies are electronic ones, extrapolated to no smearing, with no zero-point, thermal or entropy terms and no spin–orbit coupling. They hold for this slab and coverage, and the slab's size wasn't varied for this case.", "The adatom stands for one that a step edge, an ion or earlier etching has supplied, and the cost of making it isn't included. Real metals often etch through a thicker reacted layer, or as dimers and trimers, which weren't calculated."], "doubts": ["The leaving molecule has an open shell, for which semilocal DFT without spin–orbit coupling is less sure. That bears only on the energies to the gas."], "reacting_bonds": {"mechanism_searched": "The adatom binds one more F, which may also stay bound to the terrace. The path ends at the adsorbed NiF₂, if that has a minimum, and the desorption is then given only as an energy.", "bonds_to_form": ["Ni65–F67"], "bonds_free_to_break_or_stay": ["Ni54–F67"]}, "outcome": "One saddle was found on the path. The step's largest rise is from the surface before the step to the products apart. The barrier counts from before a move of 3.6 Å to the path's start, whose own saddle wasn't located. At the path's end the new ligand is on 1 terrace atom.", "values": [{"quantity": "barrier", "definition": "The energy of the saddle less that of the surface before the step. The path itself starts 0.24 eV above the latter, and no saddle between those two was converged.", "eV": {"r²SCAN+rVV10": 0.24, "rev-vdW-DF2": -0.05, "RPBE": -0.27}, "agreement": "The slab's 2 methods with dispersion disagree on the sign, and span 0.29 eV, or 121% of r²SCAN+rVV10's value. RPBE, without dispersion, has the opposite sign to r²SCAN+rVV10.", "zero_point_term_to_add_eV": {"r²SCAN+rVV10": -0.02}}, {"quantity": "reverse barrier", "definition": "The energy of the saddle less that of the path's end.", "eV": {"rev-vdW-DF2": -0.14, "RPBE": -0.06}, "zero_point_term_to_add_eV": {"r²SCAN+rVV10": -0.01}}, {"quantity": "largest rise", "definition": "Each method's own largest rise from one state to a later one, between the reactants and the products, among the states that it calculated. In r²SCAN+rVV10 it's from the surface before the step to the products apart.", "eV": {"r²SCAN+rVV10": 3.47, "rev-vdW-DF2": 3.63, "RPBE": 2.68}, "agreement": "The slab's 2 methods with dispersion span 0.16 eV, or 5% of r²SCAN+rVV10's value.", "zero_point_term_to_add_eV": {"r²SCAN+rVV10": -0.04}}, {"quantity": "reaction energy", "definition": "The energy of the products apart less that of the surface before the step. It's negative where the step releases energy. The surface after is the lowest of 6 relaxed forms.", "eV": {"r²SCAN+rVV10": 3.47, "rev-vdW-DF2": 3.58, "RPBE": 2.41}, "agreement": "The slab's 2 methods with dispersion agree on the sign, and span 0.11 eV, or 3% of r²SCAN+rVV10's value. RPBE, without dispersion, has the same sign as r²SCAN+rVV10.", "zero_point_term_to_add_eV": {"r²SCAN+rVV10": -0.04}}, {"quantity": "reaction energy before anything leaves", "definition": "The energy of the path's end less that of the surface before the step. The path's end may not be the adsorbed product's lowest form.", "eV": {"r²SCAN+rVV10": 0.04, "rev-vdW-DF2": 0.09}, "zero_point_term_to_add_eV": {"r²SCAN+rVV10": -0.01}}, {"quantity": "desorption energy of what leaves", "definition": "The energy of the products apart less that of the path's end. It includes the surface's relaxation afterwards, and no barrier to it was searched for. The path's end may not be the adsorbed product's lowest form.", "eV": {"r²SCAN+rVV10": 3.44, "rev-vdW-DF2": 3.49, "RPBE": 2.62}, "agreement": "The slab's 2 methods with dispersion agree on the sign, and span 0.05 eV, or 1% of r²SCAN+rVV10's value. RPBE, without dispersion, has the same sign as r²SCAN+rVV10.", "zero_point_term_to_add_eV": {"r²SCAN+rVV10": -0.03}}, {"quantity": "reaction energy to the lowest adsorbed product found", "definition": "The energy of the lowest adsorbed product of a separate search, to which no path was calculated, less that of the surface before the step. In it the adatom is on 4 terrace atoms, and has F at 1.90 Å (on 1 terrace atom) and F at 1.91 Å (on 1 terrace atom). r²SCAN+rVV10 chose that product, and in RPBE the path's end is lower.", "eV": {"rev-vdW-DF2": 0.09, "RPBE": -0.09}}, {"quantity": "desorption energy from the lowest adsorbed product found", "definition": "The energy of the products apart less that of this adsorbed product. No barrier to it was searched for. r²SCAN+rVV10 chose that product, and in RPBE the path's end is lower.", "eV": {"r²SCAN+rVV10": 3.68, "rev-vdW-DF2": 3.49, "RPBE": 2.49}, "agreement": "The slab's 2 methods with dispersion agree on the sign, and span 0.19 eV, or 5% of r²SCAN+rVV10's value. RPBE, without dispersion, has the same sign as r²SCAN+rVV10."}], "notes": ["In the surface after the step the other adsorbed F atoms are in the lowest arrangement that was relaxed for this record, so the energies to the gas include their rearranging.", "No rate is given, since the barrier or the vibrations that were calculated don't support one."], "states": {"about": "All of these are r²SCAN+rVV10's, unless a key names another method. An atom's number is its place in the cell, and a bonded neighbour is any atom within about 1.3 times the sum of the covalent radii, which at a saddle can be a mere contact. Energies count from the surface before the step, with any arriving gas far away. An imaginary wavenumber is from DFT's curvature along a direction that the optimiser's model gave, so its size is a lower limit. Atoms' moments are Hirshfeld's. Where a molecule has no bound empty level, its LUMO is a state of its box. A d band's centre is taken from 10 eV below the Fermi level to 5 eV above. The dipole is the whole cell's, and is positive where its positive end is on top.", "in_order": [{"state": "the surface before the step", "is": "a minimum", "energy_eV": 0.0, "lengths_Å": {"Ni65–F67": 3.8, "Ni54–F67": 2.2}, "bonded_neighbours_Å": {"Ni54": "F67 2.20, Al46 2.27, Al44 2.39, Al62 2.47, Al59 2.53, Al60 2.60, Al57 2.68, Ni39 2.64, Ni38 2.64, Ni56 2.74", "Ni65": "F66 2.00, Al63 2.31, Al62 2.42, Ni55 2.31, Ni49 2.34", "F67": "Al60 1.73, Ni54 2.20"}, "bader_charges_e": {"Ni54": -1.34, "Ni65": -0.43, "F67": -0.86}, "moments_muB": {"cell": 0.46, "Ni54": 0.0, "Ni65": 0.35, "F67": 0.0}, "work_function_eV": 5.23, "d_band_centres_from_the_fermi_level_eV": {"Ni54": -1.63, "Ni65": -1.16}, "dipole_e_Å": -0.1}, {"state": "the path's start", "is": "a minimum", "energy_eV": 0.24, "lengths_Å": {"Ni65–F67": 2.88, "Ni54–F67": 3.31}, "other_bonds_since_the_reactants": "Ni52–Ni54, Al58–F70, Al60–F70 and Al63–F66 formed, and Ni37–Al60, Ni39–Al60, Al44–Al60, Al45–Al60, Ni52–F70, Al57–F70 and Al62–F66 parted"}, {"state": "the saddle", "is": "a saddle", "energy_eV": 0.24, "lengths_Å": {"Ni65–F67": 2.58, "Ni54–F67": 3.42}, "angles_deg": {"Ni54–F67–Ni65": 90}, "imaginary_wavenumber_per_cm": 33, "bonded_neighbours_Å": {"Ni54": "Al44 2.30, Al46 2.40, Al62 2.46, Al57 2.53, Al60 2.54, Al59 2.71, Ni52 2.61, Ni39 2.66", "Ni65": "F66 2.05, Ni55 2.29, Ni49 2.36, Al62 2.30, Al63 2.50", "F67": "Al60 1.71"}, "bader_charges_e": {"Ni54": -1.57, "Ni65": -0.31, "F67": -0.88}, "moments_muB": {"cell": 0.52, "Ni54": -0.02, "Ni65": 0.45, "F67": 0.0}, "work_function_eV": 5.44, "other_bonds_since_the_reactants": "Ni52–Ni54, Al58–F70, Al60–F70 and Al63–F66 formed, and Ni37–Al60, Ni39–Al60, Al44–Al60, Al45–Al60, Ni52–F70, Al57–F70 and Al62–F66 parted"}, {"state": "the path's end", "is": "a minimum", "energy_eV": 0.04, "lengths_Å": {"Ni65–F67": 2.02, "Ni54–F67": 3.38}, "bonded_neighbours_Å": {"Ni54": "Al44 2.31, Al46 2.38, Al62 2.47, Al60 2.50, Al57 2.56, Al59 2.66, Ni39 2.66, Ni52 2.67", "Ni65": "F66 2.00, F67 2.02, Ni55 2.32, Ni49 2.77, Al62 2.47, Al63 2.81", "F67": "Al60 1.78, Ni65 2.02"}, "bader_charges_e": {"Ni54": -1.64, "Ni65": 0.28, "F67": -0.86}, "moments_muB": {"cell": 1.18, "Ni54": 0.01, "Ni65": 1.0, "F67": 0.03}, "work_function_eV": 5.03, "dipole_e_Å": 0.0, "other_bonds_since_the_reactants": "Al58–F70, Al60–F70 and Al63–F66 formed, and Ni52–F70, Al57–F70, Al62–F66 and Al63–Ni65 parted"}, {"state": "the surface after the step", "is": "a minimum", "bonded_neighbours_Å": {"Ni54": "Al44 2.33, Al46 2.35, Al62 2.43, Al60 2.44, Al59 2.57, Al57 2.58, Ni39 2.71, Ni38 2.73"}, "bader_charges_e": {"Ni54": -1.7}, "work_function_eV": 5.01, "dipole_e_Å": 0.01}, {"state": "the leaving gas", "is": "a molecule of NiF₂", "lengths_Å": {"Ni65–F67": 1.7}, "bonded_neighbours_Å": {"Ni65": "F67 1.70, F66 1.70", "F67": "Ni65 1.70"}, "bader_charges_e": {"Ni65": 1.26, "F67": -0.63}, "moments_muB": {"molecule": 2.0, "Ni65": 1.64, "F66": 0.18, "F67": 0.18}, "homo_lumo_gap_eV": {"r²SCAN+rVV10": 2.19}}]}, "structures": {"about": "Positions in Å of the reacting groups and the atoms that hold them, with the vacuum along +z. The minima and saddles are r²SCAN+rVV10's. The slab is periodic in its plane, so two bonded atoms may be printed a cell apart.", "the path's start": "Ni49 3.10 4.07 11.96; Ni54 -0.12 0.17 11.86; Ni55 -0.33 3.98 11.91; Al60 -1.50 2.03 12.96; Al62 1.45 2.04 12.12; Al63 1.44 6.10 12.33; Ni65 1.34 3.91 13.48; F66 1.35 5.85 14.08; F67 -0.71 2.14 14.45", "the saddle": "Ni49 3.07 4.06 11.98; Ni54 -0.13 0.16 11.86; Ni55 -0.31 4.02 11.87; Al60 -1.44 2.06 12.94; Al62 1.45 2.03 12.10; Al63 1.44 6.06 12.36; Ni65 1.29 3.84 13.51; F66 1.31 5.80 14.10; F67 -0.65 2.39 14.41", "the path's end": "Ni49 2.89 4.04 11.95; Ni54 -0.10 0.15 11.86; Ni55 -0.15 4.10 11.82; Al60 -1.39 2.08 12.79; Al62 1.45 2.06 12.09; Al63 1.42 6.06 12.41; Ni65 0.90 3.71 13.84; F66 1.44 5.61 14.14; F67 -0.56 2.41 14.33"}, "run_times": ["search for an adatom's site with the learned potential PET-MAD and D3(BJ), 2 runs (70 atoms): 788 to 979 s each on 16 vCPUs (AMD EPYC).", "r²SCAN+rVV10 relaxation, with the learned potential PET-MAD choosing the steps, 15 runs (67 to 70 atoms): 69 to 911 s each on 16 vCPUs (AMD EPYC, AMD EPYC 9755, Intel Xeon, Intel Xeon Platinum 8488C).", "r²SCAN+rVV10 single point, with a search for lower electronic states, 17 runs (67 to 70 atoms): 239 to 1,305 s each on 16 vCPUs (AMD EPYC, AMD EPYC 9755, Intel Xeon, Intel Xeon 6975P-C).", "r²SCAN+rVV10 relaxations of a molecule in the DFT code, from several shapes and spins (3 atoms): 1,882 s on 8 vCPUs (Intel Xeon).", "starts for a second search with the learned potential PET-MAD and D3(BJ), 2 runs (70 atoms): 127 to 332 s each on 8 vCPUs (AMD EPYC).", "searches for saddles and their ends with a learned potential, and not DFT, 7 runs (70 atoms): 16 to 113 s each on one shared H100.", "single points on a second search's paths with the learned potential PET-MAD and D3(BJ), 2 runs (70 atoms): 24 to 29 s each on 4 vCPUs (AMD EPYC, Intel Xeon).", "search for the step's paths with the learned potential PET-MAD and D3(BJ), 2 runs (70 atoms): 1,153 to 1,287 s each on 16 vCPUs (AMD EPYC).", "r²SCAN+rVV10 search for saddles and their ends in the DFT code, with the learned potential PET-MAD choosing the steps (70 atoms): 3,285 s on 16 vCPUs (AMD EPYC).", "relaxations with the learned potential PET-MAD and D3(BJ) (67 atoms): 774 s on 8 vCPUs (Intel Xeon).", "r²SCAN+rVV10 relaxation of a molecule in the DFT code, with the learned potential PET-MAD choosing the steps, 2 runs (3 atoms): 85 to 96 s each on 8 vCPUs (AMD EPYC).", "r²SCAN+rVV10 single point of a molecule in the DFT code, with a search for lower electronic states, 2 runs (3 atoms): 39 to 45 s each on 8 vCPUs (AMD EPYC).", "rev-vdW-DF2 single point of a molecule in the DFT code, with a search for lower electronic states (3 atoms): 49 s on 8 vCPUs (AMD EPYC).", "RPBE single point of a molecule in the DFT code, with a search for lower electronic states (3 atoms): 34 s on 8 vCPUs (AMD EPYC).", "rev-vdW-DF2 single point, with a search for lower electronic states, 2 runs (70 atoms): 213 to 337 s each on 16 vCPUs (AMD EPYC 9755, Intel Xeon 6975P-C).", "RPBE single point, with a search for lower electronic states, 2 runs (70 atoms): 150 to 225 s each on 16 vCPUs (AMD EPYC 9755, Intel Xeon 6975P-C).", "rev-vdW-DF2 single points on 3 structures in the DFT code, with a search for lower electronic states (70 atoms): 565 s on 16 vCPUs (AMD EPYC).", "RPBE single points on 3 structures in the DFT code, with a search for lower electronic states (70 atoms): 712 s on 16 vCPUs (Intel Xeon).", "r²SCAN+rVV10 force constants by finite differences in the DFT code, 4 runs (67 to 70 atoms): 586 to 4,710 s each on 16 vCPUs (AMD EPYC, AMD EPYC 9755).", "r²SCAN+rVV10 force constants by finite differences in the DFT code (3 atoms): 239 s on 8 vCPUs (AMD EPYC).", "relaxations with a learned potential, and not DFT (70 atoms): 1 s on one shared H100.", "r²SCAN+rVV10 rough relaxation of a proposed saddle across its mode in the DFT code, with the learned potential PET-MAD choosing the steps, 4 runs (70 atoms): 652 to 941 s each on 16 vCPUs (AMD EPYC 9755).", "r²SCAN+rVV10 rough relaxation of a proposed minimum in the DFT code, with the learned potential PET-MAD choosing the steps, 3 runs (70 atoms): 678 to 1,012 s each on 16 vCPUs (AMD EPYC 9755)."]}